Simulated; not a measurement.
{"formula": "Rb3Ca2PbF9", "space_group": "P-3m1", "property": "band gap", "method": {"name": "HSE06, without phonons or spin–orbit coupling, but for the values that name the coupling", "program": "dft", "known_error": "In our tests on ten halides of Tl or Pb, HSE06 without spin–orbit coupling missed the measured gap by 0.3 eV on average, either way."}, "notes": ["The change that spin–orbit coupling makes to the gap is from HSE06 made self-consistent with it.", "In our tests on five halides of Tl or Pb, HSE06's gap with the coupling was 0.4 to 1.0 eV narrower than the measured one."], "structure": {"cell": {"a": 6.437, "c": 7.945}, "sites": [["Rb", "1a", 0, 0, 0], ["Rb", "2d", "1/3", "2/3", 0.3292], ["Ca", "2d", "1/3", "2/3", 0.8446], ["Pb", "1b", 0, 0, 0.5], ["F", "3e", 0.5, 0, 0], ["F", "6i", 0.1728, 0.8272, 0.6798]], "relaxed_in": "r²SCAN", "starting_structure": "a calculated one from the Alexandria database"}, "values": {"band_gap_eV": 6.4, "gap_type": "indirect", "valence_top_at": "H", "conduction_bottom_at": "A", "least_direct_gap_eV": 6.48, "least_direct_gap_at": "A", "band_gap_with_spin_orbit_eV": 5.88, "least_direct_gap_with_spin_orbit_eV": 5.96}, "ground_state": {"method": "r²SCAN", "program": "dft", "energy_above_hull_meV_per_atom": 28, "band_gap_eV": 5.59, "band_gap_with_spin_orbit_eV": 5.02, "magnetic_order": "none"}, "run_times": {"this_property": ["HSE06 single point with band energies (15 atoms, 18 k-points, bands at 5 k-points): 30 s on 16 vCPUs (Intel Xeon).", "HSE06 single point (15 atoms, 18 k-points): 11 s on 16 vCPUs (Intel Xeon).", "HSE06+SOC single point (15 atoms, 18 k-points): 46 s on 16 vCPUs (Intel Xeon).", "Together these used 23 vCPU-minutes."]}}